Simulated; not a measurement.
{"formula": "Pd7Au3Zn2", "space_group": "Fmmm", "property": "orbital make-up of the electronic states", "method": {"name": "r²SCAN, with Löwdin's projections of the states", "program": "our DFT code", "known_error": "In our tests on 61 crystals, our DFT code and VASP agreed within 0.05 eV on a centre and 1 point on a share nine times in ten, but another choice of orbitals often changes a share by 10 to 60% of itself, and typically moves a centre by 0.1 eV, or by 0.3 for an early metal's d and 0.7 for a metal's p."}, "notes": ["Our DFT code projects the states on free atoms' orbitals, made orthogonal by Löwdin's method, and our own script averages over energy, so counts and shares are approximate.", "A shell's centre is the mean energy of the middle 80% of its filled states, over all its element's atoms, and its marks are the means around their 10% and 90% points. Its count includes its share of the bonds, so a formally empty shell has one too.", "In our tests against measurement (in arXiv:1505.05245 and arXiv:2007.11150), r²SCAN put the d states of Zn and Cd 1.6 to 3.2 eV too high.", "Energies are from the Fermi level, and states are counted down to −12 eV, or −17 for Zn 3d. A shell may have gaps between its marks, so its centre is a mean and needn't be a level. Weight in a distant band can pull a mark far out, and the centre too.", "Densities of states are of both spins, and are converged to about 5%, except beside narrow peaks and in dips. Those at the Fermi level are averaged over about 0.1 eV, so beside a steep edge they take in its tail.", "The rest of the states lies in shells that aren't named, such as most elements' outer s, or in no orbital, as between the atoms. Most metals' empty p shells aren't projected on, so their neighbours' counts and shares take in part of that weight.", "These states are calculated without spin–orbit coupling, which would split Au 5d."], "values": {"filled_shells": {"Pd 4d": {"electrons_per_atom": 9.4, "centre_eV": -2.31, "lower_mark_eV": -4.8, "upper_mark_eV": -0.6}, "Au 5d": {"electrons_per_atom": 9.7, "centre_eV": -4.22, "lower_mark_eV": -5.5, "upper_mark_eV": -1.5}, "Zn 3d": {"electrons_per_atom": 10.0, "centre_eV": -7.08, "lower_mark_eV": -7.2, "upper_mark_eV": -6.4}}, "states_at_the_fermi_level_per_eV_per_atom": 0.56, "mean_states_per_eV_per_atom_in_ranges_from_the_fermi_level": {"−1.5 to 0 eV": 1.43, "−0.3 to 0 eV": 0.7, "0 to 0.3 eV": 0.4, "0 to 1.5 eV": 0.28}, "shares_at_the_fermi_level_percent": {"Pd 4d": 69, "Au 5d": 8, "the rest": 23}, "states_at_the_fermi_level_per_eV_per_atom_of_its_element": {"Pd 4d": 0.66, "Au 5d": 0.17, "Zn 3d": 0.006}}, "structure": {"cell": {"a": 5.673, "b": 7.594, "c": 17.059}, "sites": [["Pd", "4a", 0, 0, 0], ["Pd", "8f", 0.25, 0.25, 0.25], ["Pd", "16j", 0.25, 0.25, 0.0856], ["Au", "4b", 0, 0, 0.5], ["Au", "8i", 0, 0, 0.1673], ["Zn", "8i", 0, 0, 0.3333]], "relaxed_in": "r²SCAN", "starting_structure": "a calculated one from the Alexandria database"}, "ground_state": {"method": "r²SCAN", "program": "our DFT code", "energy_above_hull_meV_per_atom": 37, "magnetic_order": "none"}, "notes_on_the_results": {"notes": ["Within 1.5 eV of the Fermi level the density of states, per eV and atom and averaged over about 0.1 eV, is highest (1.79) at −1.40 eV. Within 1.5 eV of the Fermi level it is lowest (0.21) at +0.85 eV."]}, "run_times": {"this_property": ["Our DFT code, r²SCAN single point with density of states (12 atoms, 8×8×8 k-mesh, 15×15×15 k-mesh for the density of states): 1.7 min on 16 vCPUs (Intel Xeon)."]}}